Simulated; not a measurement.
{"material": "Os(0001) on ZrC(001) (rock salt structure)", "family": "metal films on conducting carbides and nitrides", "design": {"metal": "Os(0001)", "substrate": "ZrC(001)"}, "interface": "Os(0001) on ZrC(001) (rock salt structure)", "metal_structure": "hcp", "model": "A clean film on a clean face, at 0 K. It is strained to a common cell with at least six of its atoms to a layer, and never to a smaller one or a multiple of that, even where the two lattices match, so it usually meets the face at many different sites. The work of adhesion is the work to part them, or twice the metal's surface energy if that is less. The contact angle follows from it by the Young–Dupré equation.", "method": "r²SCAN+rVV10 with PAW at 450 eV, in the DFT code. The learned potential PET-MAD searched for the face's reconstruction and the film's placing, and DFT relaxed the lowest that it found, with the ceramic's lower half held and the film's outer layers rigid. There is no dipole correction. Each material's crystal and surface energy, and an insulator's band edges, were calculated once beforehand, and aren't among this design's timed runs.", "check_against_measurements": {"summary": "The work of adhesion was compared with published wetting, mostly read at second hand (Samsonov 1980, Xiao 1996, Nicholas 1998, Frage 2002, and others). Nearly all is of liquid drops, whose works were divided by 0.78, the median ratio of the liquids' measured tensions to the calculated surface energies. Only six pairs on these crystals were scored, too few for a verdict. Changes between Ag, Cu, Co and Ni on TiN were 0.89 J/m² off, against 1.68 for predicting none. The one change of substrate was 2.7 J/m² off, against a single doubtful angle for Co on ZrN, so the least change is supported only for a change of metal. On TiN and TiC, Ag, Cu, Co and Sn came out 0.5 to 1.2 J/m² too high. Pairs that reacted in the laboratory or were disputed were left out, though some are allowed here, such as Co on TiC. The angle was not scored, and the height is unchecked. Those six are all on the rock salt structure. Two that were found later, Cu on Mo₂C and Ag on Ti₂SnC, were missed by 0.1 and 0.2 J/m². The second was calculated to wet fully, so its value is just twice silver's surface energy. The other structures are unchecked, as are films of Sb, Bi and compounds.", "properties": {"work of adhesion": {"bar": "missed, with an error in a change of 1.30 J/m² where at most 0.45 was allowed, on 4 independent changes where 8 were needed", "least_change_taken_as_resolved": "1.5 J/m²"}}}, "work_of_adhesion_J_per_m2": 3.34, "work_to_part_J_per_m2": 3.34, "work_to_part_before_sides_relax_J_per_m2": 4.57, "work_to_part_by_PET_MAD_J_per_m2": 2.8, "given_back_as_sides_relax_J_per_m2": {"film": 0.46, "ceramic": 0.77}, "contact_angle_degrees": 95, "metal_surface_energy_J_per_m2": 3.64, "ceramic_surface_energy_mean_of_both_faces_J_per_m2": 2.0, "first_layer_above_highest_ceramic_atom_angstrom": 1.54, "first_layer_to_nearest_ceramic_atom": {"Os–Zr": {"least_angstrom": 2.59, "mean_angstrom": 2.8, "film_atoms": 14, "film_atoms_near_the_least": 10, "near_means_within_angstrom": 0.35}, "Os–C": {"least_angstrom": 2.13, "mean_angstrom": 2.37, "film_atoms": 14, "film_atoms_near_the_least": 12, "near_means_within_angstrom": 0.35}}, "in_the_top_angstrom_of_a_cell_of_the_bare_face": "1 C and 1 Zr", "area_angstrom2": 88.5, "film_principal_strains": [-0.0055, -0.0157], "angle_as_laid_between_film_shortest_in_plane_bond_and_face_shortest_repeat_degrees": 15.3, "k_mesh": [5, 2, 1], "structure_relaxed_by_PET_MAD": {"cell_angstrom": [[3.326, 3.326, 0.0], [-13.302, 13.302, 0.0], [0.0, 0.0, 26.923]], "elements": ["Zr", "Zr", "Zr", "Zr", "Zr", "Zr", "Zr", "Zr", "C", "C", "C", "C", "C", "C", "C", "C", "Zr", "Zr", "Zr", "Zr", "Zr", "Zr", "Zr", "Zr", "C", "C", "C", "C", "C", "C", "C", "C", "Zr", "Zr", "Zr", "Zr", "Zr", "Zr", "Zr", "Zr", "C", "C", "C", "C", "C", "C", "C", "C", "Zr", "Zr", "Zr", "Zr", "Zr", "Zr", "Zr", "Zr", "C", "C", "C", "C", "C", "C", "C", "C", "Os", "Os", "Os", "Os", "Os", "Os", "Os", "Os", "Os", "Os", "Os", "Os", "Os", "Os", "Os", "Os", "Os", "Os", "Os", "Os", "Os", "Os", "Os", "Os", "Os", "Os", "Os", "Os", "Os", "Os", "Os", "Os", "Os", "Os", "Os", "Os", "Os", "Os", "Os", "Os", "Os", "Os", "Os", "Os", "Os", "Os", "Os", "Os", "Os", "Os", "Os", "Os", "Os", "Os", "Os", "Os"], "positions_angstrom": [[-8.314, 11.639, 5.564], [-11.639, 11.639, 5.564], [-4.988, 8.314, 5.564], [-8.314, 8.314, 5.564], [-1.663, 4.988, 5.564], [-4.988, 4.988, 5.564], [1.663, 1.663, 5.564], [-1.663, 1.663, 5.564], [-6.651, 13.301, 5.5], [-9.976, 13.301, 5.5], [-3.325, 9.976, 5.5], [-6.651, 9.976, 5.5], [0.0, 6.65, 5.5], [-3.325, 6.65, 5.5], [-9.976, 16.627, 5.5], [0.0, 3.324, 5.5], [-9.977, 9.977, 7.834], [-9.977, 13.302, 7.834], [-6.651, 6.651, 7.834], [-6.651, 9.977, 7.834], [-3.326, 3.326, 7.834], [-3.326, 6.651, 7.834], [0.0, 0.0, 7.834], [-0.0, 3.326, 7.834], [-8.314, 11.639, 7.834], [-11.639, 11.639, 7.834], [-4.988, 8.314, 7.834], [-8.314, 8.314, 7.834], [-1.663, 4.988, 7.834], [-4.988, 4.988, 7.834], [1.663, 1.663, 7.834], [-1.663, 1.663, 7.834], [-8.294, 11.652, 10.059], [-11.627, 11.618, 10.192], [-4.974, 8.315, 10.175], [-8.312, 8.328, 10.174], [-1.683, 5.0, 10.192], [-4.974, 5.007, 10.059], [1.66, 1.647, 10.182], [-1.678, 1.659, 10.183], [-9.96, 9.972, 10.23], [-9.96, 13.274, 10.178], [-6.626, 6.637, 10.175], [-6.662, 9.999, 10.175], [-3.35, 3.339, 10.179], [-3.326, 6.663, 10.23], [-0.015, -0.01, 10.197], [-0.006, 3.306, 10.199], [-6.519, 13.387, 12.513], [-10.019, 13.32, 12.465], [-3.351, 10.055, 12.45], [-6.568, 9.949, 12.45], [0.021, 6.605, 12.466], [-3.239, 6.781, 12.513], [-9.96, 16.603, 12.454], [-0.02, 3.337, 12.455], [-8.027, 11.756, 13.459], [-11.671, 11.569, 12.51], [-5.036, 8.315, 12.526], [-8.307, 8.261, 12.526], [-1.727, 4.95, 12.511], [-4.867, 5.27, 13.458], [1.663, 1.561, 12.599], [-1.759, 1.658, 12.602], [-2.966, 9.058, 14.972], [-0.422, 9.749, 15.061], [-4.916, 11.1, 14.736], [-2.196, 11.706, 14.734], [-6.874, 12.876, 15.061], [-4.24, 13.657, 14.973], [-8.637, 14.857, 14.594], [-6.089, 15.518, 14.962], [-10.605, 16.721, 15.077], [-8.031, 17.537, 14.823], [-12.388, 18.568, 14.822], [-9.879, 19.323, 15.079], [-14.408, 20.512, 14.962], [-11.741, 21.287, 14.595], [-3.399, 10.645, 16.988], [-0.806, 11.344, 17.082], [-5.282, 12.494, 17.081], [-2.655, 13.226, 16.988], [-7.223, 14.442, 17.086], [-4.601, 15.125, 17.146], [-9.055, 16.317, 17.045], [-6.484, 17.065, 17.024], [-11.01, 18.24, 17.135], [-8.362, 18.917, 17.135], [-12.863, 20.119, 17.024], [-10.285, 20.875, 17.047], [-1.501, 8.7, 17.146], [-12.161, 22.705, 17.085], [-2.998, 9.114, 19.268], [-0.385, 9.827, 19.268], [-4.899, 11.014, 19.268], [-2.286, 11.727, 19.268], [-6.799, 12.915, 19.268], [-4.186, 13.627, 19.268], [-8.699, 14.815, 19.268], [-6.086, 15.528, 19.268], [-10.6, 16.715, 19.268], [-7.987, 17.428, 19.268], [-12.5, 18.616, 19.268], [-9.887, 19.328, 19.268], [-14.4, 20.516, 19.268], [-11.787, 21.228, 19.268], [-3.394, 10.618, 21.423], [-0.781, 11.331, 21.423], [-5.294, 12.519, 21.423], [-2.682, 13.231, 21.423], [-7.195, 14.419, 21.423], [-4.582, 15.132, 21.423], [-9.095, 16.319, 21.423], [-6.482, 17.032, 21.423], [-10.995, 18.22, 21.423], [-8.382, 18.932, 21.423], [-12.896, 20.12, 21.423], [-10.283, 20.833, 21.423], [-1.494, 8.718, 21.423], [-12.183, 22.733, 21.423]]}, "structure_relaxed_by_DFT": {"cell_angstrom": [[3.326, 3.326, 0.0], [-13.302, 13.302, 0.0], [0.0, 0.0, 26.923]], "elements": ["Zr", "Zr", "Zr", "Zr", "Zr", "Zr", "Zr", "Zr", "C", "C", "C", "C", "C", "C", "C", "C", "Zr", "Zr", "Zr", "Zr", "Zr", "Zr", "Zr", "Zr", "C", "C", "C", "C", "C", "C", "C", "C", "Zr", "Zr", "Zr", "Zr", "Zr", "Zr", "Zr", "Zr", "C", "C", "C", "C", "C", "C", "C", "C", "Zr", "Zr", "Zr", "Zr", "Zr", "Zr", "Zr", "Zr", "C", "C", "C", "C", "C", "C", "C", "C", "Os", "Os", "Os", "Os", "Os", "Os", "Os", "Os", "Os", "Os", "Os", "Os", "Os", "Os", "Os", "Os", "Os", "Os", "Os", "Os", "Os", "Os", "Os", "Os", "Os", "Os", "Os", "Os", "Os", "Os", "Os", "Os", "Os", "Os", "Os", "Os", "Os", "Os", "Os", "Os", "Os", "Os", "Os", "Os", "Os", "Os", "Os", "Os", "Os", "Os", "Os", "Os", "Os", "Os", "Os", "Os"], "positions_angstrom": [[-8.314, 11.639, 5.564], [-11.639, 11.639, 5.564], [-4.988, 8.314, 5.564], [-8.314, 8.314, 5.564], [-1.663, 4.988, 5.564], [-4.988, 4.988, 5.564], [1.663, 1.663, 5.564], [-1.663, 1.663, 5.564], [-6.651, 13.301, 5.5], [-9.976, 13.301, 5.5], [-3.325, 9.976, 5.5], [-6.651, 9.976, 5.5], [0.0, 6.65, 5.5], [-3.325, 6.65, 5.5], [-9.976, 16.627, 5.5], [0.0, 3.324, 5.5], [-9.977, 9.977, 7.834], [-9.977, 13.302, 7.834], [-6.651, 6.651, 7.834], [-6.651, 9.977, 7.834], [-3.326, 3.326, 7.834], [-3.326, 6.651, 7.834], [0.0, 0.0, 7.834], [0.0, 3.326, 7.834], [-8.314, 11.639, 7.834], [-11.639, 11.639, 7.834], [-4.988, 8.314, 7.834], [-8.314, 8.314, 7.834], [-1.663, 4.988, 7.834], [-4.988, 4.988, 7.834], [1.663, 1.663, 7.834], [-1.663, 1.663, 7.834], [-8.291, 11.653, 10.068], [-11.623, 11.623, 10.196], [-4.962, 8.311, 10.184], [-8.316, 8.34, 10.184], [-1.679, 5.004, 10.196], [-4.975, 5.011, 10.068], [1.654, 1.661, 10.184], [-1.664, 1.654, 10.184], [-9.956, 9.982, 10.203], [-9.952, 13.276, 10.173], [-6.619, 6.639, 10.168], [-6.663, 10.008, 10.167], [-3.352, 3.351, 10.173], [-3.32, 6.671, 10.203], [-0.014, -0.001, 10.174], [-0.001, 3.311, 10.174], [-6.523, 13.41, 12.53], [-10.008, 13.318, 12.461], [-3.343, 10.046, 12.448], [-6.581, 9.958, 12.448], [0.016, 6.619, 12.461], [-3.217, 6.778, 12.53], [-9.951, 16.616, 12.461], [-0.012, 3.351, 12.46], [-8.116, 11.702, 13.337], [-11.689, 11.575, 12.548], [-5.055, 8.327, 12.541], [-8.3, 8.247, 12.541], [-1.727, 4.938, 12.548], [-4.925, 5.185, 13.337], [1.676, 1.552, 12.571], [-1.773, 1.676, 12.571], [-3.001, 9.01, 14.94], [-0.483, 9.708, 15.024], [-4.943, 11.053, 14.752], [-2.248, 11.684, 14.752], [-6.919, 12.818, 15.024], [-4.291, 13.625, 14.94], [-8.686, 14.826, 14.665], [-6.116, 15.479, 14.936], [-10.654, 16.677, 15.045], [-8.067, 17.502, 14.809], [-12.426, 18.536, 14.808], [-9.926, 19.274, 15.045], [-14.449, 20.487, 14.936], [-11.777, 21.243, 14.666], [-3.441, 10.589, 17.0], [-0.843, 11.298, 17.05], [-5.328, 12.458, 17.05], [-2.712, 13.185, 17.0], [-7.261, 14.393, 17.05], [-4.639, 15.084, 17.129], [-9.111, 16.273, 17.044], [-6.524, 17.013, 17.021], [-11.038, 18.193, 17.103], [-8.409, 18.89, 17.104], [-12.915, 20.079, 17.021], [-10.329, 20.817, 17.044], [-1.542, 8.662, 17.129], [-12.21, 22.667, 17.05], [-3.043, 9.07, 19.208], [-0.43, 9.782, 19.208], [-4.944, 10.97, 19.208], [-2.331, 11.682, 19.208], [-6.844, 12.87, 19.208], [-4.231, 13.583, 19.208], [-8.744, 14.77, 19.208], [-6.131, 15.483, 19.208], [-10.645, 16.671, 19.208], [-8.032, 17.383, 19.208], [-12.545, 18.571, 19.208], [-9.932, 19.284, 19.208], [-14.445, 20.471, 19.208], [-11.832, 21.184, 19.208], [-3.439, 10.574, 21.363], [-0.826, 11.287, 21.363], [-5.34, 12.474, 21.363], [-2.727, 13.187, 21.363], [-7.24, 14.375, 21.363], [-4.627, 15.087, 21.363], [-9.14, 16.275, 21.363], [-6.527, 16.988, 21.363], [-11.04, 18.175, 21.363], [-8.428, 18.888, 21.363], [-12.941, 20.076, 21.363], [-10.328, 20.788, 21.363], [-1.539, 8.674, 21.363], [-12.228, 22.688, 21.363]]}, "notes_on_the_results": {"warnings": ["The ceramic's top, from which the height is taken, is at its highest C, and 0.83 Å above the bare face's. Of the atoms in its outer 1 Å, 2 of 8 C have risen by 0.83 Å. The rest have kept their heights within 0.1 Å."]}, "run_times": ["search of a film's placings with PET-MAD (120 atoms): 114 s on 16 vCPUs (AMD EPYC).", "r²SCAN+rVV10 relaxation of a slab, 5 runs (56 to 120 atoms): 74 to 1,010 s each on 16 vCPUs (AMD EPYC, Intel Xeon)."]}